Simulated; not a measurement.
{"formula": "Mg2Co12P7", "space_group": "P-6", "property": "optical response and colour of a metal", "method": {"name": "r²SCAN", "program": "dft", "known_error": "In our tests on 21 metals, its reflectance near 633 nm missed the measured one by 4 percentage points in the median, but by 19 to 28 in copper, TiN and AuAl₂, and in an earlier test by 38 in VN."}, "notes": ["The spectrum is that of independent particles, without local fields or spin–orbit coupling. The free electrons' damping isn't calculated, but taken as 0.1 eV. The transitions between bands are smeared by 0.1 eV, and their lifetimes, which would smooth peaks and dips, are left out.", "A reflectance is a flat surface's at normal incidence, and the colour is that of its mirror reflection in daylight. They and ε are means over polarisations. The film is free-standing and has that mean ε, and the sunlight is AM1.5G. The sphere is far smaller than the wavelength, and a value for a range is a mean over photon energy.", "These are the figures of the magnetic order that is given, and can change much with that order. The plasma energy and colour can be far off if the moments are false.", "The lowest plasmon is taken as the first energy at which ε₁ rises through zero with an ε₂ under 2, or under 5 if that zero is sharp. The strongest peak of energy loss can lie far higher. Over 8 eV ε₁ often grazes zero, so the plasmon can be many eV wide, and another zero could have counted. Its energy hasn't been tested against measurement.", "The remaining notes are on the crystal's structure and ground state.", "r²SCAN can give a metal moments that are too large, or that the real one lacks, and can choose the wrong order."], "values": {"unscreened_plasma_energy_of_free_electrons_eV": 1.51, "least_unscreened_plasma_energy_over_polarisations_eV": 1.31, "polarisation_of_plasmon_and_onset": "along c", "lowest_plasmon_eV": 21.93, "interband_onset_eV": null, "reflectance_percent": {"450 nm": 48, "550 nm": 53, "633 nm": 55, "650 nm": 55}, "permittivity_at_633_nm": {"ε1": 1.5, "ε2": 24}, "interband_ε2": {"0.5 eV": 49, "0.75 eV": 34, "1 eV": 33, "1.25 eV": 34, "1.5 eV": 29, "2 eV": 24, "3 eV": 14, "5 eV": 7.4}, "colour_CIELAB": {"L*": 78, "a*": 2, "b*": 5, "C*": 5}, "sunlight_absorbed_by_an_opaque_piece_percent": 45, "daylight_through_a_10_nm_film_percent": 23, "width_of_hyperbolic_range_eV": 0.0, "absorption_of_a_small_sphere_in_water_um2_per_um3": {"400 to 700 nm": 15, "700 to 1350 nm": 4.1}, "mean_interband_ε2_from_800_to_2500_nm": 35}, "structure": {"cell": {"a": 8.862, "c": 3.467}, "sites": [["Mg", "1a", 0, 0, 0], ["Mg", "1d", "1/3", "2/3", 0.5], ["Co", "3j", 0.104, 0.396, 0], ["Co", "3j", 0.3924, 0.215, 0], ["Co", "3k", 0.0503, 0.7734, 0.5], ["Co", "3k", 0.5339, 0.0992, 0.5], ["P", "1e", "2/3", "1/3", 0], ["P", "3j", 0.079, 0.6271, 0], ["P", "3k", 0.2589, 0.0423, 0.5]], "relaxed_in": "r²SCAN", "starting_structure": "a measured one from the Crystallography Open Database"}, "ground_state": {"method": "r²SCAN", "program": "dft", "energy_above_hull_meV_per_atom": 0, "magnetic_order": "ferromagnetic"}, "notes_on_the_results": {"notes": ["The free electrons' plasma energy is 1.51 eV (1.3 across c and 1.8 along c). The plasmon is given for light polarised along c, where the crystal conducts best. That polarisation's ε₁ first rises through zero at 0.27 eV, but with an ε₂ of 81 that is too damped to count as a plasmon. The lowest zero that is sharp, or has little loss, is the plasmon at 21.93 eV.", "For light polarised along c, the ε₂ of the transitions between bands is already over 1 at 0.3 eV, the lowest energy that is looked at, so no onset is given. A clear window, in which it stays under 1 just above the plasmon, is looked for only where the plasmon lies under 5 eV.", "At 633 nm, depending on the polarisation, it reflects 58% across c and 49% along c, a contrast of 10 points by the unrounded values.", "The absorption of a small sphere of it in water has no strong, clear peak between 0.5 and 5 eV, but rises to 53 μm² per μm³ by 5 eV. The sphere's plasmon needs ε₁ near −3.5 and a small ε₂.", "From 1.96 eV to 3.68 eV, ε₁ is negative for one polarisation and positive for another, and that is the widest of several such stretches. But to count as hyperbolic it has to be larger in size than ε₂ in both, and no such range is 0.05 eV wide. Within that stretch it comes nearest at 2.20 eV, where ε is −3.0 + 20i across c and 2.9 + 16i along c."]}, "run_times": {"this_property": ["r²SCAN single point with independent-particle optics (21 atoms, 576 k-points, 137 empty bands, spin-polarised): 66 min on 16 vCPUs (AMD EPYC)."]}}